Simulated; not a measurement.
{"reaction": "[Sn(C₆H₆O₇)(H₂O)₂] ⇌ [Sn(C₆H₅O₇)(H₂O)]⁻ + H₂O + H⁺", "what": "Loss of a proton from Sn(II) with 1 × citrate, at a net charge of 0", "ligand": {"name": "citrate", "as_a_neutral_molecule": "C₆H₈O₇", "SMILES_without_its_movable_protons,_and_with_its_donors_numbered": "[O-:1]C(CC([O-:4])=[O:5])(CC([O-:6])=[O:7])C([O-:2])=[O:3]"}, "about": "An equilibrium in water at 25 °C and infinite dilution, of the sort that decides what wet etches, cleans and polishes dissolve and keep in solution. A complex here has one central atom, and is given in its lowest form found, with whatever number of bound waters that has. Ions and ligands are crossed to fill series, so many of these species would really precipitate, polymerise or react further, or form too slowly to be seen, and none of that is considered.", "series": ["Loss of a proton from M(II) with 1 × citrate, at a net charge of 0", "Loss of a proton from Sn(II) with 1 × L, at a net charge of 0", "Loss of a proton from Sn(II) with n × citrate, at a net charge of +3 − 3n", "Loss of a proton from Sn(II) with 1 × citrate, at a net charge of q"], "method": {"solvent": "There are two models of the water, both inside a continuum. The fuller one gives each solute 12 explicit outer waters, beyond any that are bound to its centre. The other has no outer waters. The continuum has no hydrogen bonds, and hydrates small or highly charged ions too weakly, so without outer waters a reaction that neutralises charge is often too favourable by many powers of ten.", "structures": "The learned potential OrbMol-v2, with a cheap continuum and corrections from DFT, searched the number of bound waters, the donors, the protons' places, the shape and the conformation. The lowest forms were then relaxed in B3LYP-D4 by PySCF, in C-PCM water with SMD's radii, with def2-SVP on H to F, def2-TZVP on heavier atoms (less the main groups' f functions), and diffuse functions on N, chalcogens and halogens. They were ranked by their free energy in ωB97M-V, the main method, less 8 kJ/mol for each bound water, which is our estimate of its gain from outer waters. The lowest was given outer waters, as were any close second and any likely form with one or two more bound waters, which may last only among outer ones. The lowest of those was then taken, by that method and the potential's vibrations, or by DFT's own where those were in doubt. It's used in every method. The model with no outer waters uses the form from which that cluster was begun, which needn't be its own lowest. Except under its clusters, a species is described below as it is with no outer waters.", "outer_waters": "The learned potential searched about 250 arrangements of the outer waters on that form, and B3LYP-D4 relaxed the whole of the likeliest cluster in which the solute keeps its protons and ligands. Its vibrations are from one-sided differences of DFT's forces, less the potential's estimate of their anharmonic error. A solute X has the chemical potential of X(H₂O)₁₂, less that of (H₂O)₁₂ at a twelfth of the liquid's concentration. One minimum so stands for the liquid's many arrangements. Bound waters may come off as it relaxes, which leaves more than 12 outer ones, and those further ones are subtracted at water's own chemical potential. The solute's conformation isn't searched again among the waters, so it may keep an inner hydrogen bond that they would really open. A free ligand, or an ion with only water's ligands, usually has the mean of two or three independent searches. Any CCSD(T) value with outer waters is ωB97M-V's, plus what CCSD(T) changes in the reaction without them, in which each proton is for this counted as H₃O⁺ less H₂O. There is none if a species has another form among the waters.", "free_energies": "All methods share the terms for nuclear motion: a rigid rotor with B3LYP-D4's unscaled harmonic vibrations, from differences of its forces, with Grimme's free-rotor entropy for modes under about 100 cm⁻¹. Small imaginary wavenumbers, which waters' nearly free turns often give, count as real. The terms include the spin's multiplicity and the symmetry number, which for a complex and its clusters is that of its donors on the nearest ideal polyhedron, halved if it's chiral and its ligand isn't. A linear complex has the whole molecule's, if that is larger. Other forms, conformers and orbital degeneracy aren't counted. Solutes are at 1 mol/L, and water is the pure liquid.", "energies": "Final energies are single points by PySCF, in the def2-TZVPD basis with density fitting, in SMD's continuum of water at 25 °C, with SMD18's radii for Br and I and at least 2 Å for each metal. Elements past Kr have def2's scalar-relativistic core potentials, and there is no other relativity, no spin–orbit coupling and no counterpoise correction. The second continuum is C-PCM, with 1.2 times the van der Waals radii (1.32 Å for H, and at least 2.4 Å for metals) and no surface tensions. The values in a vacuum are on the same structures. There most ions with two or more negative charges don't bind their last electrons, which only the basis holds in. CCSD(T) is a composite estimate of its basis limit in a vacuum, with ωB97M-V's solvation energy added: Hartree–Fock in quadruple zeta, MP2's correlation extrapolated from triple and quadruple zeta (both by PySCF), and Psi4's DLPNO-CCSD(T) less its local MP2 in triple zeta, with its normal cut-offs, but for a tight one on pairs and looser ones on triples. The bases are jun-cc-pV(n+d)Z for H, B to F and Al to Cl, cc-pwCVnZ for the d block, and aug-cc-pwCVnZ less its highest diffuse shell for the heavier p block, with core potentials from Cu on. The d block's outer cores and the heavier p block's d shells are correlated, and other cores are frozen. On 14 small reactions of ours, the local approximation was 0.014 eV (0.6% of their mean size) from canonical CCSD(T) on average, and at most 0.04 eV (3%), and bound every complex a little too weakly.", "water": "With outer waters, a water molecule's chemical potential is the step from (H₂O)₁₂ to (H₂O)₁₃, by the means of about 16 searches of each. Without them, it's that of one molecule in the continuum, at 55.34 mol/L.", "protons": "With outer waters, the proton's chemical potential is calculated, as the step from (H₂O)₁₂ to H⁺(H₂O)₁₂. Without them it isn't calculated: its hydration free energy is −1112.5 kJ/mol, which Tissandier and colleagues derived from measurements (as given by Kelly, Cramer and Truhlar, J. Phys. Chem. B 111, 408).", "properties": "Charges, spins and Wiberg's bond orders are of ωB97M-V's orbitals in SMD, in intrinsic atomic orbitals that are built on the free atoms' Hartree–Fock orbitals. The frontier levels are that calculation's too, where the lowest empty one is often a diffuse state, and the dipole is about the centre of mass.", "tests": "Of 464 species that were searched again with twice the starts, 13 came out over 14 kJ/mol lower with outer waters, which is 2.5 powers of ten in a constant, and 13 as much higher. The largest fall was 25 kJ/mol. Of 925 searches of outer waters on ions that had several, 1 ended over 25 kJ/mol above their middle one, or the lower of two. Such a stray is left out, but wouldn't be noticed in a complex with a ligand, which nearly always has only one. In 189 reactions with no outer waters, ωB97M-V/def2-QZVPPD was 2.9 kJ/mol from the main method on average (4.2% of their free energies' mean size). In 189 reactions with no outer waters, ωB97M-V by Psi4 was 0.9 kJ/mol from the main method on average (1.3% of their free energies' mean size).", "runs": "The runs below include those on rival forms, whose warnings needn't apply to the forms that are used."}, "results": [{"model": "with 12 outer waters", "equation": "[Sn(C₆H₆O₇)(H₂O)₂] ⇌ [Sn(C₆H₅O₇)(H₂O)]⁻ + H₂O + H⁺", "known_error": "Against 183 pKa values of complexes and oxoacids that were measured, or follow from measured constants, ωB97M-V's values with 12 outer waters were 1.6 powers of ten off on average (26% of their mean size), with a mean error of −0.3. The other methods' average misses were: PBE0-D3(BJ) 2.2, r²SCAN-D4 2.6, CCSD(T) 2.1 (on 81). Between like-charged cases that differ only in the ion or the ligand, the 1548 changes were off by 55% of their measured mean size, and 90% of the 1221 of a power of ten or more had the right sign. Within one oxidation state, the 563 changes were off by 80% of their measured mean size, and 85% of the 362 of a power of ten or more had the right sign. The check of ωB97M-V, whose marks were 2 powers of ten, 50% and 85%, was missed. For the 50 with this case's charges, the mean error was −1.0, with a standard deviation of 2.2. For the 5 with this ion, the mean error was −0.6, with a standard deviation of 1.8. For the 13 with this ligand, the mean error was −0.9, with a standard deviation of 1.4.", "scatter": "Independent searches of one solute's outer waters scatter by about 6 kJ/mol, which here is a standard deviation of about 1.4 in the value.", "pKa": {"ωB97M-V": 2.8, "PBE0-D3(BJ)": 1.4, "r²SCAN-D4": 1.4}, "agreement": "The 3 methods agree in sign, and span 1.4, or 50% of ωB97M-V's value. They share the structures and the model of the water, whose errors aren't in that spread."}, {"model": "with no outer waters", "equation": "[Sn(C₆H₆O₇)(H₂O)] ⇌ [Sn(C₆H₅O₇)(H₂O)]⁻ + H⁺", "known_error": "Against 184 pKa values of complexes and oxoacids that were measured, or follow from measured constants, ωB97M-V's values with no outer waters were 3.7 powers of ten off on average (61% of their mean size), with a mean error of −1.6. The other methods' average misses were: PBE0-D3(BJ) 3.7, r²SCAN-D4 3.6, LC-ωPBE-D3(BJ) 3.8, CCSD(T) 4.3 (on 98). Between like-charged cases that differ only in the ion or the ligand, the 1583 changes were off by 91% of their measured mean size, and 87% of the 1256 of a power of ten or more had the right sign. Within one oxidation state, the 564 changes were off by 118% of their measured mean size, and 85% of the 363 of a power of ten or more had the right sign. The check of ωB97M-V, whose marks were 2 powers of ten, 50% and 85%, was missed. For the 51 with this case's charges, the mean error was −1.4, with a standard deviation of 3.9. For the 5 with this ion, the mean error was −3.4, with a standard deviation of 1.6. For the 13 with this ligand, the mean error was −1.4, with a standard deviation of 2.1.", "pKa": {"ωB97M-V": -0.4, "PBE0-D3(BJ)": 1.4, "r²SCAN-D4": 0.1, "LC-ωPBE-D3(BJ)": 1.7, "CCSD(T)": 1.0}, "agreement": "The 5 methods differ in sign, and span 2.1. They share the structures and the model of the water, whose errors aren't in that spread.", "in_another_continuum": {"ωB97M-V in C-PCM": -1.2}}], "free_energy's_parts_kJ_per_mol": {"ωB97M-V energy in a vacuum": 1287.4, "ωB97M-V SMD solvation": -126.9, "the protons' cited hydration": -1112.5, "B3LYP-D4 nuclear motion, with spin and symmetry": -50.3, "total with no outer waters": -2.3, "ωB97M-V change to the model with outer waters": 18.6, "total with 12 outer waters": 16.2}, "species": [{"species": "[Sn(C₆H₆O₇)(H₂O)]", "spin": "singlet", "coordination_number": 4, "shape": "distorted seesaw", "bonds_to_the_centre": [{"donor": "carboxyl O (like atom 4) of C₆H₆O₇", "B3LYP-D4_lengths_Å": [2.178], "ωB97M-V_bond_orders": [0.45]}, {"donor": "carboxyl O (like atom 2) of C₆H₆O₇", "B3LYP-D4_lengths_Å": [2.2], "ωB97M-V_bond_orders": [0.42]}, {"donor": "alcohol OH of C₆H₆O₇", "B3LYP-D4_lengths_Å": [2.381], "ωB97M-V_bond_orders": [0.26]}, {"donor": "H₂O", "B3LYP-D4_lengths_Å": [2.485], "ωB97M-V_bond_orders": [0.24]}], "ωB97M-V_charges_e": {"Sn": 1.18, "C₆H₆O₇": -1.31, "H₂O": 0.13}, "the_ligands'_movable_protons_are_on": {"alcohol O, bound to the centre": 1, "carboxyl O (like atom 4)": 1}, "most_positive_proton": {"on": "O", "ωB97M-V_charge_e": 0.433, "B3LYP-D4_bond_length_Å": 0.977}, "ωB97M-V_levels_eV": {"highest filled": -9.775, "lowest empty": 0.723}, "ωB97M-V_dipole_D": 9.3, "ωB97M-V_SMD_solvation_energy_kJ_per_mol": -157.4, "CCSD_T1_diagnostic": 0.0162, "B3LYP-D4_zero_point_energy_kJ_per_mol": 402.3, "symmetry_number": 0.5, "searched": {"relaxations by the learned potential": 308, "constitutions ranked by DFT": 32, "forms that DFT began to relax": 9}, "other_forms": [{"form": "[Sn(C₆H₆O₇)(H₂O)]", "spin": "singlet", "shape": "seesaw", "donors": {"alcohol O of C₆H₆O₇": 1, "carboxyl O (like atom 4) of C₆H₆O₇": 1, "carboxyl O (like atom 2) of C₆H₆O₇": 1, "H₂O": 1}, "the_ligands'_movable_protons_are_on": {"carboxyl O (like atom 4)": 2}, "free_energy_above_it_with_no_outer_waters_kJ_per_mol": {"ωB97M-V": 0.0, "PBE0-D3(BJ)": -3.6, "r²SCAN-D4": -2.2, "LC-ωPBE-D3(BJ)": -2.9}}, {"form": "[Sn(C₆H₆O₇)]", "spin": "singlet", "shape": "trigonal pyramidal", "donors": {"alcohol OH of C₆H₆O₇": 1, "carboxyl O (like atom 4) of C₆H₆O₇": 1, "carboxyl O (like atom 2) of C₆H₆O₇": 1}, "the_ligands'_movable_protons_are_on": {"alcohol O, bound to the centre": 1, "carboxyl O (like atom 4)": 1}, "free_energy_above_it_with_no_outer_waters_kJ_per_mol": {"ωB97M-V": 4.1, "PBE0-D3(BJ)": 1.0, "r²SCAN-D4": 5.3, "LC-ωPBE-D3(BJ)": 0.6}}], "B3LYP-D4_harmonic_wavenumbers_cm⁻¹": "38 40 56 66 87 90 108 144 160 166 168 194 222 248 268 288 315 360 393 429 430 499 529 534 537 562 587 624 659 710 760 802 844 899 904 925 960 1049 1103 1138 1166 1238 1256 1273 1318 1336 1363 1387 1392 1416 1426 1576 1623 1675 1730 3063 3066 3127 3151 3552 3684 3738 3816", "B3LYP-D4_atoms_Å": "Sn 0.000 0.000 0.000; O -2.043 0.817 -0.910; C -2.866 1.367 0.129; C -3.555 0.249 0.936; C -2.710 -0.853 1.574; O -1.463 -1.007 1.260; O -3.274 -1.608 2.377; C -3.903 2.315 -0.490; C -4.739 1.674 -1.571; O -4.397 0.701 -2.227; O -5.890 2.305 -1.774; C -1.914 2.166 1.055; O -0.668 1.834 1.014; O -2.374 3.036 1.795; H -4.267 -0.273 0.275; H -4.156 0.708 1.734; H -4.558 2.730 0.286; H -3.386 3.165 -0.966; O 1.251 -0.023 2.147; H -2.623 0.374 -1.567; H -6.370 1.894 -2.520; H 0.667 0.020 2.923; H 1.776 -0.833 2.268", "forms_compared_with_outer_waters": {"about": "Each is from its own search, and as DFT left it. Their free energies are by ωB97M-V and the learned potential's vibrations, and are unsure by about 10 kJ/mol. ", "forms": [{"form": "[Sn(C₆H₆O₇)(H₂O)₂]", "spin": "singlet", "shape": "square pyramidal", "donors": {"alcohol OH of C₆H₆O₇": 1, "carboxyl O (like atom 4) of C₆H₆O₇": 1, "carboxyl O (like atom 2) of C₆H₆O₇": 1, "H₂O": 2}, "the_ligands'_movable_protons_are_on": {"alcohol O, bound to the centre": 1, "carboxyl O (like atom 4)": 1}, "free_energy_kJ_per_mol": 0}, {"form": "[Sn(C₆H₆O₇)(H₂O)₂]", "spin": "singlet", "shape": "seesaw", "donors": {"alcohol O of C₆H₆O₇": 1, "carboxyl O (like atom 2) of C₆H₆O₇": 1, "H₂O": 2}, "the_ligands'_movable_protons_are_on": {"carboxyl O (like atom 4)": 2}, "free_energy_kJ_per_mol": 10}, {"form": "[Sn(C₆H₆O₇)(H₂O)]", "spin": "singlet", "shape": "seesaw", "donors": {"alcohol O of C₆H₆O₇": 1, "carboxyl O (like atom 4) of C₆H₆O₇": 1, "carboxyl O (like atom 2) of C₆H₆O₇": 1, "H₂O": 1}, "the_ligands'_movable_protons_are_on": {"carboxyl O (like atom 4)": 2}, "free_energy_kJ_per_mol": 14}]}, "its_clusters_with_outer_waters": [{"its_form_in_this_cluster": {"form": "[Sn(C₆H₆O₇)(H₂O)₂]", "spin": "singlet", "shape": "square pyramidal", "donors": {"alcohol OH of C₆H₆O₇": 1, "carboxyl O (like atom 4) of C₆H₆O₇": 1, "carboxyl O (like atom 2) of C₆H₆O₇": 1, "H₂O": 2}, "the_ligands'_movable_protons_are_on": {"alcohol O, bound to the centre": 1, "carboxyl O (like atom 4)": 1}}, "hydrogen_bonds_given_to_the_outer_waters": 4, "hydrogen_bonds_taken_from_them": 5, "ωB97M-V_charge_on_them_e": 0.0, "B3LYP-D4_bonds_to_the_centre_Å": {"carboxyl O (like atom 2) of C₆H₆O₇": [2.241], "carboxyl O (like atom 4) of C₆H₆O₇": [2.255], "alcohol OH of C₆H₆O₇": [2.429], "H₂O": [2.387, 2.769]}, "ωB97M-V_chemical_potential_less_that_with_no_outer_waters_kJ_per_mol": -14.1}], "the_first_cluster's_B3LYP-D4_atoms_Å": "Sn 0.000 0.000 0.000; O -2.121 0.573 -1.036; C -3.133 0.823 -0.057; C -3.700 -0.495 0.508; C -2.735 -1.499 1.128; O -1.472 -1.355 1.041; O -3.243 -2.483 1.718; C -4.251 1.671 -0.681; C -4.839 1.066 -1.937; O -4.220 0.295 -2.668; O -6.061 1.474 -2.195; C -2.447 1.612 1.081; O -1.168 1.528 1.150; O -3.145 2.251 1.878; H -4.221 -1.033 -0.301; H -4.465 -0.260 1.262; H -5.050 1.854 0.048; H -3.844 2.654 -0.972; O 0.937 -0.248 2.181; H -2.557 0.194 -1.832; H -6.410 1.095 -3.069; H 0.313 -0.104 2.956; H 1.701 0.356 2.365; O -7.108 0.576 -4.424; H -6.510 0.660 -5.184; H -7.306 -0.374 -4.373; O 1.031 2.489 -0.642; H 1.966 2.387 -0.878; H 1.035 2.964 0.218; O 2.698 1.653 2.973; H 3.664 1.722 2.946; H 2.428 1.679 3.931; O -2.177 2.272 4.468; H -2.505 2.362 3.544; H -1.482 2.960 4.561; O 0.713 3.353 2.030; H -0.031 2.723 1.894; H 1.467 2.790 2.318; O 1.527 1.718 5.406; H 1.068 2.579 5.291; H 0.838 1.059 5.156; O -1.593 -2.156 5.401; H -1.078 -2.526 6.134; H -1.495 -2.810 4.657; O -5.966 -2.854 1.827; H -4.988 -2.721 1.791; H -6.083 -3.695 2.293; O -0.503 0.125 4.366; H -1.187 0.843 4.391; H -0.909 -0.682 4.770; O 0.035 3.980 4.619; H 0.292 3.930 3.665; H 0.052 4.919 4.858; O -1.345 -3.799 3.254; H -0.462 -3.545 2.898; H -1.999 -3.373 2.649; O 1.181 -3.026 2.320; H 1.885 -3.267 2.941; H 1.188 -2.042 2.295"}, {"species": "[Sn(C₆H₅O₇)(H₂O)]⁻", "spin": "singlet", "coordination_number": 4, "shape": "distorted seesaw", "opposite_each_other": ["H₂O and carboxyl O (like atom 4) of C₆H₅O₇"], "bonds_to_the_centre": [{"donor": "alcohol O of C₆H₅O₇", "B3LYP-D4_lengths_Å": [2.13], "ωB97M-V_bond_orders": [0.5]}, {"donor": "carboxyl O (like atom 2) of C₆H₅O₇", "B3LYP-D4_lengths_Å": [2.211], "ωB97M-V_bond_orders": [0.41]}, {"donor": "carboxyl O (like atom 4) of C₆H₅O₇", "B3LYP-D4_lengths_Å": [2.273], "ωB97M-V_bond_orders": [0.37]}, {"donor": "H₂O", "B3LYP-D4_lengths_Å": [2.766], "ωB97M-V_bond_orders": [0.14]}], "ωB97M-V_charges_e": {"Sn": 1.12, "C₆H₅O₇": -2.19, "H₂O": 0.07}, "the_ligands'_movable_protons_are_on": {"carboxyl O (like atom 4)": 1}, "most_positive_proton": {"on": "O", "ωB97M-V_charge_e": 0.417, "B3LYP-D4_bond_length_Å": 0.97}, "ωB97M-V_levels_eV": {"highest filled": -9.392, "lowest empty": 0.714}, "ωB97M-V_dipole_D": 14.09, "ωB97M-V_SMD_solvation_energy_kJ_per_mol": -284.3, "CCSD_T1_diagnostic": 0.0166, "B3LYP-D4_zero_point_energy_kJ_per_mol": 368.7, "symmetry_number": 0.5, "searched": {"relaxations by the learned potential": 616, "constitutions ranked by DFT": 51, "forms that DFT began to relax": 15}, "other_forms": [{"form": "[Sn(C₆H₅O₇)]⁻", "spin": "singlet", "shape": "trigonal pyramidal", "donors": {"alcohol O of C₆H₅O₇": 1, "carboxyl O (like atom 4) of C₆H₅O₇": 1, "carboxyl O (like atom 2) of C₆H₅O₇": 1}, "the_ligands'_movable_protons_are_on": {"carboxyl O (like atom 4)": 1}, "free_energy_above_it_with_no_outer_waters_kJ_per_mol": {"ωB97M-V": -9.7, "PBE0-D3(BJ)": -10.7, "r²SCAN-D4": -7.8, "LC-ωPBE-D3(BJ)": -13.3}}], "B3LYP-D4_harmonic_wavenumbers_cm⁻¹": "44 58 68 74 84 98 120 125 164 168 178 217 231 249 279 323 325 333 414 425 448 495 539 551 574 616 677 714 741 826 843 896 905 942 947 1062 1074 1098 1157 1199 1264 1292 1318 1335 1364 1378 1398 1403 1551 1581 1599 1653 1738 2536 3054 3058 3118 3161 3733 3823", "B3LYP-D4_atoms_Å": "Sn 0.000 0.000 0.000; O 1.046 -0.522 -1.780; C 0.911 0.476 -2.782; C 1.952 1.590 -2.567; C 1.938 2.336 -1.232; O 1.261 1.877 -0.236; O 2.622 3.372 -1.148; C 1.139 -0.180 -4.161; C 0.294 -1.415 -4.408; O -0.156 -1.715 -5.504; O 0.100 -2.194 -3.352; C -0.517 1.110 -2.728; O -1.157 0.968 -1.616; O -0.960 1.729 -3.701; H 2.951 1.130 -2.653; H 1.879 2.336 -3.371; H 2.191 -0.508 -4.209; H 0.974 0.537 -4.973; O -1.733 -1.958 -0.902; H -1.513 -2.152 -1.830; H -1.558 -2.789 -0.433; H 0.508 -1.697 -2.541", "its_clusters_with_outer_waters": [{"hydrogen_bonds_given_to_the_outer_waters": 2, "hydrogen_bonds_taken_from_them": 8, "ωB97M-V_charge_on_them_e": -0.33, "B3LYP-D4_bonds_to_the_centre_Å": {"alcohol O of C₆H₅O₇": [2.141], "carboxyl O (like atom 2) of C₆H₅O₇": [2.198], "carboxyl O (like atom 4) of C₆H₅O₇": [2.437], "H₂O": [2.462]}, "ωB97M-V_chemical_potential_less_that_with_no_outer_waters_kJ_per_mol": -2.6}], "the_first_cluster's_B3LYP-D4_atoms_Å": "Sn 0.000 0.000 0.000; O 1.380 0.024 -1.637; C 1.141 1.082 -2.554; C 1.942 2.329 -2.143; C 1.699 2.872 -0.739; O 0.923 2.255 0.063; O 2.300 3.930 -0.430; C 1.591 0.637 -3.969; C 1.170 -0.760 -4.367; O 0.854 -1.066 -5.519; O 1.206 -1.674 -3.428; C -0.374 1.452 -2.578; O -1.100 0.995 -1.622; O -0.812 2.173 -3.486; H 3.015 2.087 -2.210; H 1.763 3.146 -2.857; H 2.694 0.624 -3.982; H 1.255 1.350 -4.729; O -0.973 -1.940 -1.162; H -1.425 -1.681 -2.010; H -1.711 -2.274 -0.586; H 1.336 -1.176 -2.533; O -0.514 -4.425 -2.625; H -0.554 -4.062 -3.536; H -0.568 -3.633 -2.052; O 3.904 -0.206 -0.591; H 3.010 -0.120 -1.001; H 4.142 -1.136 -0.716; O 3.929 5.244 -2.200; H 4.200 6.045 -1.729; H 3.340 4.767 -1.566; O -2.992 -5.599 -2.572; H -2.073 -5.228 -2.542; H -3.061 -6.164 -1.787; O 0.008 3.114 2.497; H -0.895 3.429 2.344; H 0.330 2.827 1.607; O -2.351 -1.597 -3.476; H -1.894 -2.177 -4.126; H -2.526 -0.748 -3.955; O -2.779 0.738 -4.852; H -2.233 1.360 -4.326; H -2.238 0.595 -5.664; O -4.277 -3.158 -2.211; H -3.671 -2.561 -2.709; H -3.906 -4.058 -2.367; O -3.117 -2.852 0.235; H -3.545 -2.144 0.740; H -3.655 -2.943 -0.596; O -0.858 -3.247 -5.162; H -1.226 -3.641 -5.967; H -0.190 -2.587 -5.456; O -1.032 0.378 -6.986; H -1.325 -0.221 -7.689; H -0.305 -0.101 -6.531; O 2.003 5.100 2.065; H 2.145 4.709 1.171; H 1.281 4.541 2.418"}], "run_times": ["a search by a learned potential (OrbMol-v2, with a cheap continuum), with single points and forces by B3LYP-D4 in C-PCM water in PySCF, 2 runs (31 to 32 atoms): 1,080 to 1,216 s each on 16 vCPUs (AMD EPYC).", "relaxation of the likeliest forms by B3LYP-D4 in C-PCM water, in PySCF, 2 runs (28 to 29 atoms): 806 to 1,045 s each on 16 vCPUs (AMD EPYC).", "a search by a learned potential (OrbMol-v2, with a cheap continuum), with single points by B3LYP-D4 in C-PCM water in PySCF (3 atoms): 18 s on 8 vCPUs (AMD EPYC).", "relaxation of the likeliest forms by B3LYP-D4 in C-PCM water, in PySCF (3 atoms): 17 s on 4 vCPUs (AMD EPYC).", "vibrations by B3LYP-D4 in C-PCM water, in PySCF (3 atoms): 5 s on 4 vCPUs (AMD EPYC).", "def2-TZVPD single points in PySCF, in four functionals in SMD water, and in ωB97M-V also in C-PCM and a vacuum, 4 runs (3 to 20 atoms): 11 to 1,082 s each on 4 vCPUs (AMD EPYC, Intel Xeon).", "def2-TZVPD single points in PySCF, in four functionals in SMD water, and in ωB97M-V also in C-PCM and a vacuum, 7 runs (22 to 26 atoms): 477 to 1,066 s each on 8 vCPUs (AMD EPYC, Intel Xeon).", "vibrations by B3LYP-D4 in C-PCM water, in PySCF, 5 runs (19 to 23 atoms): 379 to 1,028 s each on 16 vCPUs (AMD EPYC, Intel Xeon).", "a search for forms with more bound waters by a learned potential (OrbMol-v2, with a cheap continuum), with single points by B3LYP-D4 in C-PCM water in PySCF, 2 runs (25 to 26 atoms): 77 to 158 s each on 8 vCPUs (AMD EPYC, Intel Xeon).", "a search of outer waters by a learned potential (OrbMol-v2, with a cheap continuum), 6 runs (55 to 62 atoms): 712 to 1,770 s each on 32 vCPUs (AMD EPYC, Intel Xeon).", "relaxation with outer waters by B3LYP-D4 in C-PCM water, in PySCF, 5 runs (58 to 62 atoms): 1,054 to 3,176 s each on 32 vCPUs (AMD EPYC, Intel Xeon).", "def2-TZVPD single points in PySCF, in three functionals in SMD water, 6 runs (55 to 62 atoms): 870 to 2,263 s each on 32 vCPUs (AMD EPYC, Intel Xeon).", "vibrations with outer waters by B3LYP-D4 in C-PCM water, in PySCF, 6 runs (58 to 59 atoms): 2,450 to 4,906 s each on 32 vCPUs (AMD EPYC, Intel Xeon).", "a search by a learned potential (OrbMol-v2, with a cheap continuum), with single points by B3LYP-D4 in C-PCM water in PySCF (28 atoms): 486 s on 16 vCPUs (AMD EPYC).", "relaxation of the likeliest forms by B3LYP-D4 in C-PCM water, in PySCF (22 atoms): 532 s on 8 vCPUs (AMD EPYC).", "relaxation with outer waters by B3LYP-D4 in C-PCM water, in PySCF (55 atoms): 2,149 s on 16 vCPUs (Intel Xeon)."]}